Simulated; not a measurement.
{"formula": "HfAl", "space_group": "Cmcm", "property": "electric field gradients and quadrupole couplings", "method": {"name": "r²SCAN", "program": "dft", "known_error": "In our tests on 74 crystals, 83 quadrupole couplings of various elements lay typically 10% from the measured ones, and within 25% four times in five, though small ones can be far off."}, "notes": ["The gradients are for atoms at rest. Vzz is the tensor's principal value of largest size. A coupling is the size of eQVzz/h, for the isotope's tabulated quadrupole moment Q (Stone, IAEA, INDC(NDS)-0833, 2021).", "Spin–orbit coupling is left out, which can move the gradients at and beside Hf. In our tests it moved some heavy elements' by next to nothing, and Bi's in Bi₂Se₃ by over half."], "caution": "Some of these results are doubtful; see the notes after them.", "structure": {"cell": {"a": 3.25, "b": 10.818, "c": 4.272}, "sites": [["Hf", "4c", 0, 0.1627, 0.25], ["Al", "4c", 0, 0.4298, 0.25]], "relaxed_in": "r²SCAN", "starting_structure": "a calculated one from the Materials Project"}, "values": {"sites": {"Hf": {"Vzz_1e21_V_per_m2": -22.5, "asymmetry": 0.45, "isotope": "177Hf", "quadrupole_coupling_size_MHz": 1829, "highest_NQR_line_MHz": 384}, "Al": {"Vzz_1e21_V_per_m2": 2.05, "asymmetry": 0.26, "Vzz_axis": "along a", "isotope": "27Al", "quadrupole_coupling_size_MHz": 7.26, "highest_NQR_line_MHz": 2.15}}}, "ground_state": {"method": "r²SCAN", "program": "dft", "energy_above_hull_meV_per_atom": 20, "magnetic_order": "none"}, "notes_on_the_results": {"notes": ["By Löwdin's projections, Al's p orbital along the axis of Vzz holds 0.75 electrons, and the two across it 0.83 each on average. These counts move charge from anions to cations, so they compare only between sites with like neighbours, and to about 0.03 electron. In our tests an imbalance of under 0.2 electron followed the gradient poorly.", "At Hf, a coarser mesh of k-points may change the gradient by up to a quarter, or by 0.04 × 10²¹ V/m² where it is small.", "The remaining notes are on the crystal's structure and ground state.", "Learned potentials relaxed some other structures of this formula and put them higher, and DFT didn't calculate them, so one may still be lower."]}, "run_times": {"this_property": ["r²SCAN single point with electric field gradients, 2 runs (4 atoms): 10 s (5,400 k-points) and 19 s (13,824 k-points) on 16 vCPUs (AMD EPYC).", "r²SCAN single point (4 atoms, 2,880 k-points): 17 s on 4 vCPUs (AMD EPYC).", "Together these used 8.9 vCPU-minutes."]}}